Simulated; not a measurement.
{"case": "Sn in place of Si at the interface of ScSi(010) on Si(001)", "method": "The results below are calculated by density functional theory, and not measured. Each follows the name of its functional. The learned potential PET-MAD relaxed 157 starting structures. From its lowest, r²SCAN in our DFT code (PAW, 500 eV, Gaussian smearing of 0.1 eV) relaxed 11 to 0.02 eV/Å on a shifted 3×3 k-mesh, and gave the listed sites' values on 6×6. The slab has a dipole correction. Its two ends are held, at the distance that PET-MAD's relaxation or else the clean cell gave, unless r²SCAN's stress across it was over 0.3 GPa and so reset that. HSE06, also in our DFT code, ran on the whole cell at r²SCAN's structures. Its value is its difference from r²SCAN on 4×4, added to r²SCAN's. Taking that on 3×3 instead moves the energies and shifts that are given by up to 0.01 eV. For 4 of HSE06's sites our DFT code warned that a state with a gap or unpaired electrons might lie lower, which wasn't pursued. Band edges are the bulk crystal's in the same functional, placed in the cell by the potential at its atoms. For the lower density, only each region's lowest site, and any undistorted rival of a distorted one, were relaxed again by r²SCAN in a wider cell, with spin where they had it and values on 2×2. The meshes leave a change of under about 0.03 eV between the densities unresolved. A site has spin only where a moment is given. Nothing has spin–orbit coupling.", "check_against_measurements": "This method failed its check against measurements: r²SCAN missed 14 segregation and partition energies at silicides and germanides by 0.46 eV (root mean square), against 0.28 eV for guessing zero, though nearly all of those rest on one study each and about half weren't at equilibrium. Its shifts at the lowest site missed 22 measured changes in the effective barrier, mostly at unknown densities of dopant, by 0.26 eV, against 0.29 eV for guessing no change, and had the right sign for only 11 of the 15 that were 0.1 eV or more. No measurement tested the segregation energy from the semiconductor's interior, which site is lowest, the barriers themselves, or any value in HSE06 or at the lower density.", "numerical_checks": "In 24 cases at contacts, r²SCAN single points in VASP came within 0.08 eV of our DFT code's for one segregation energy each and any shift, and a finer k-mesh moved those by up to 0.04 eV. A longer search found no lower site for that energy but for a form of Se in Si that only a dense sheet can take. A slab thinner by a fifth moved four dopants' energies at one contact by up to 0.07 eV from the semiconductor's interior and 0.13 eV from the metal's.", "limits": "This is one ordered interface at 0 K, with one dopant atom in each cell. It has no steps, dislocations, vacancies, clusters or second phases, which can dominate a real sample, and nothing tests whether so much of the dopant would dissolve.", "interface": "Calculated figures here are r²SCAN's, unless another method is named. ScSi (CrB type, space group Cmcm, with a = 3.99, b = 9.89 and c = 3.66 Å before straining) is laid with its (010) face on Si(001), and its [1 0 0] direction along the semiconductor's [1 1 0]. The semiconductor has r²SCAN's own lattice, and the contact is strained to fit it, by −3.5% along that direction and +5.1% across it. That leaves it under a mean tension of 1.7 GPa, which a relaxed film lacks. That stress lowers a dopant's energy inside the contact by about 0.05 eV for each 5 Å³ that it adds, and does the opposite for one that shrinks the crystal. This orientation was picked because it fits a small cell, and needn't be the one in which a real film grows. The Si ends in a plane of 4 Si. The next plane has 4 Sc, and the one over it 4 Sc. The bonds from the semiconductor to the contact, up to 1.2 times the sum of the covalent radii, are 28 Si–Sc of 2.73 to 2.82 Å. The slab has 29 Å of the semiconductor under 15 Å of the contact. The contact's far face is held on the strained crystal's sites, and is bare. Hydrogen closes every bond of the semiconductor's far face. In r²SCAN the Fermi level lies in or close to the conduction band, so carriers bend the bands, by 0.09 eV between a depth of 8 Å and where the barrier is read. The learned potential PET-MAD searched over where each crystal ends and how the two lie, with single atoms of Sc and Si added or removed, and r²SCAN relaxed 6 of its lowest structures. The lowest of those was taken. Short anneals with that potential then found no lower arrangement of the same atoms. The search may have missed a lower structure, and kept only abrupt ones, so any mixing or further reaction of the two crystals is left out. The structure wasn't compared with a measured one.", "definitions": "The segregation energy is that of the cell with Sn on the lowest site found at the interface, less that with it on the lowest found in one side's interior, both in place of Si. It is negative where the dopant prefers the interface, which reaches from about 3.8 Å under the boundary to 3.8 Å over it. The boundary is the height at which Si, below, meets ScSi. The energies in sites count from that lowest site at the interface. Every cell is neutral and has one dopant, so in an interior too the dopants form a sheet. Its carriers can pass to the other side, 1 to 2 nm away, so that reference isn't a bulk crystal's at a set Fermi level. The shift is the doped cell's barrier for electrons less the clean cell's, from the electrostatic potential at the deep atoms of each side, so that it includes any band bending in the first 1 to 2 nm. The barrier for holes changes by as much the other way. A barrier lies between the Fermi level and a band edge of bulk Si, and is negative where the Fermi level is in that band. Sn was also tried in place of Sc or as an interstitial, with DFT only where the potential put that near the lowest. Sites that replace different atoms are compared at the chemical potentials that the crystals Si and ScSi set.", "warnings": ["Some of these results are doubtful; see the notes after them."], "dopant_density_in_1e14_per_cm2": 1.69, "segregation_energy_eV": {"from the interior of Si": {"r2SCAN": -0.04, "HSE06": -0.04}, "from the interior of ScSi": {"r2SCAN": -0.18, "HSE06": -0.2}}, "electron_barrier_shift_eV": {"r2SCAN": 0.0, "HSE06": 0.01}, "lowest_site_at_the_interface": {"relaxed_in": "r2SCAN", "place": "the first atomic layer of Si", "sort": "in place of Si", "height_over_the_boundary_A": -0.4, "neighbours": "2 Si at 2.60 Å and 5 Sc at 2.88 to 2.89 Å", "replaces_atom": 87}, "partition_energy_eV": {"inside ScSi less inside Si": {"r2SCAN": 0.13, "HSE06": 0.16}}, "barriers_eV": {"r2SCAN": {"clean": {"for electrons": -0.04, "for holes": 0.82}, "doped": {"for electrons": -0.04, "for holes": 0.82}}, "HSE06": {"clean": {"for electrons": -0.01, "for holes": 1.16}, "doped": {"for electrons": 0.0, "for holes": 1.15}}}, "at_a_lower_density_in_r2SCAN": {"dopant_density_in_1e14_per_cm2": 0.42, "segregation_energy_eV": {"from the interior of Si": -0.05, "from the interior of ScSi": -0.21}, "electron_barrier_shift_eV": 0.0, "neighbours_at_the_interface": "2 Si at 2.62 Å and 5 Sc at 2.88 to 2.89 Å"}, "sites": [{"relaxed_in": "r2SCAN", "place": "the interior of Si", "sort": "in place of Si", "height_over_the_boundary_A": -15.3, "neighbours": "4 Si at 2.52 Å", "replaces_atom": 43, "counts_as_the_interface": false, "energy_eV": {"r2SCAN": 0.04, "HSE06": 0.04}}, {"relaxed_in": "r2SCAN", "place": "the seventh atomic layer of Si", "sort": "in place of Si", "height_over_the_boundary_A": -8.5, "neighbours": "4 Si at 2.52 Å", "replaces_atom": 48, "counts_as_the_interface": false, "energy_eV": {"r2SCAN": 0.04}}, {"relaxed_in": "r2SCAN", "place": "the third atomic layer of Si", "sort": "in place of Si", "height_over_the_boundary_A": -3.1, "neighbours": "4 Si at 2.52 to 2.53 Å and 1 Sc at 3.47 Å", "replaces_atom": 85, "counts_as_the_interface": true, "energy_eV": {"r2SCAN": 0.04, "HSE06": 0.03}, "electron_barrier_shift_eV": {"r2SCAN": 0.0, "HSE06": 0.0}}, {"relaxed_in": "r2SCAN", "place": "the second atomic layer of Si", "sort": "in place of Si", "height_over_the_boundary_A": -1.9, "neighbours": "4 Si at 2.51 to 2.65 Å and 2 Sc at 2.98 to 2.99 Å", "replaces_atom": 86, "counts_as_the_interface": true, "energy_eV": {"r2SCAN": 0.05}, "electron_barrier_shift_eV": {"r2SCAN": 0.0}}, {"relaxed_in": "r2SCAN", "place": "the first atomic layer of Si", "sort": "in place of Si", "height_over_the_boundary_A": -0.4, "neighbours": "2 Si at 2.60 Å and 5 Sc at 2.88 to 2.89 Å", "replaces_atom": 87, "counts_as_the_interface": true, "energy_eV": {"r2SCAN": 0.0, "HSE06": 0.0}, "electron_barrier_shift_eV": {"r2SCAN": 0.0, "HSE06": 0.01}}, {"relaxed_in": "r2SCAN", "place": "the third atomic layer of ScSi", "sort": "in place of Si", "height_over_the_boundary_A": 2.9, "neighbours": "2 Si at 2.66 Å and 7 Sc at 2.83 to 3.05 Å", "replaces_atom": 90, "counts_as_the_interface": true, "energy_eV": {"r2SCAN": 0.17}, "electron_barrier_shift_eV": {"r2SCAN": 0.0}}, {"relaxed_in": "r2SCAN", "place": "the interior of ScSi", "sort": "in place of Si", "height_over_the_boundary_A": 9.7, "neighbours": "2 Si at 2.66 Å and 7 Sc at 2.82 to 3.03 Å", "replaces_atom": 122, "counts_as_the_interface": false, "energy_eV": {"r2SCAN": 0.18, "HSE06": 0.2}}], "change_in_an_electrons_potential_energy": {"about": "In r²SCAN, with the dopant on that lowest site: the median over the other atoms in slices of 4 Å, against the deep atoms of Si.", "height_over_the_boundary_A": [-29, -26, -22, -18, -14, -10, -6, -2, 2, 6, 10, 14], "eV": [0.0, 0.0, 0.0, 0.0, 0.0, 0.0, -0.01, 0.01, 0.0, 0.0, 0.0, 0.0]}, "structures": {"about": "Cartesian positions in Å, both relaxed in r²SCAN. The doped one has the lowest site at the interface, and began from PET-MAD's relaxed structure. Atoms count from 1.", "cell": [[7.6993, 0.0, 0.0], [0.0, 7.6993, 0.0], [0.0, 0.0, 58.3135]], "boundary_z": 36.73, "held_atoms": [1, 2, 9, 10, 17, 18, 25, 26, 33, 34, 35, 36, 37, 38, 39, 40, 123, 124, 131, 132, 139, 140, 147, 148], "clean": ["Si 1.607 5.764 7.814", "Si 1.955 7.689 9.099", "Si 3.876 3.839 10.459", "Si 3.839 5.764 11.820", "Si 5.763 1.915 13.182", "Si 5.765 3.840 14.543", "Si 7.690 7.690 15.905", "Si 7.689 1.916 17.267", "Si 1.607 1.914 7.814", "Si 1.955 3.839 9.099", "Si 3.876 7.689 10.460", "Si 3.839 1.915 11.820", "Si 5.763 5.765 13.181", "Si 5.765 7.689 14.543", "Si 7.690 3.840 15.905", "Si 7.689 5.765 17.268", "Si 5.457 5.764 7.813", "Si 5.805 7.689 9.099", "Si 0.026 3.840 10.459", "Si 7.688 5.764 11.820", "Si 1.914 1.915 13.182", "Si 1.916 3.840 14.543", "Si 3.840 7.690 15.905", "Si 3.840 1.916 17.267", "Si 5.457 1.914 7.814", "Si 5.805 3.839 9.099", "Si 0.026 7.689 10.460", "Si 7.688 1.915 11.820", "Si 1.914 5.765 13.182", "Si 1.916 7.690 14.543", "Si 3.840 3.841 15.905", "Si 3.840 5.765 17.267", "H 0.133 5.764 7.613", "H 2.172 5.764 6.440", "H 2.174 1.914 6.441", "H 0.134 1.914 7.611", "H 3.983 5.764 7.611", "H 6.024 5.764 6.440", "H 3.983 1.914 7.613", "H 6.022 1.914 6.440", "Si 1.915 5.766 18.630", "Si 1.915 7.691 19.992", "Si 3.839 3.841 21.354", "Si 3.840 5.766 22.716", "Si 5.764 1.917 24.078", "Si 5.765 3.842 25.441", "Si 7.690 7.691 26.803", "Si 7.690 1.917 28.165", "Si 1.915 5.766 29.527", "Si 1.915 7.691 30.888", "Si 3.840 3.840 32.250", "Si 1.915 1.916 18.630", "Si 1.915 3.841 19.992", "Si 3.839 7.691 21.354", "Si 3.840 1.917 22.716", "Si 5.764 5.766 24.078", "Si 5.765 7.691 25.441", "Si 7.690 3.841 26.803", "Si 7.690 5.766 28.165", "Si 1.915 1.916 29.527", "Si 1.915 3.841 30.888", "Si 3.840 7.690 32.250", "Si 5.764 5.766 18.630", "Si 5.764 7.691 19.992", "Si 7.689 3.841 21.354", "Si 7.689 5.766 22.716", "Si 1.915 1.917 24.078", "Si 1.915 3.842 25.441", "Si 3.840 7.691 26.803", "Si 3.840 1.917 28.165", "Si 5.765 5.766 29.527", "Si 5.765 7.691 30.888", "Si 7.690 3.841 32.250", "Si 5.764 1.916 18.630", "Si 5.764 3.841 19.992", "Si 7.689 7.691 21.354", "Si 7.689 1.917 22.716", "Si 1.915 5.766 24.078", "Si 1.915 7.691 25.441", "Si 3.840 3.841 26.803", "Si 3.840 5.766 28.165", "Si 5.765 1.916 29.527", "Si 5.765 3.841 30.888", "Si 7.690 7.690 32.250", "Si 3.840 5.765 33.601", "Si 5.765 1.916 34.951", "Si 5.765 3.841 36.452", "Sc 3.840 1.916 37.020", "Sc 5.765 3.842 39.175", "Si 3.840 1.917 39.767", "Sc 3.840 7.691 41.947", "Si 5.765 1.917 41.341", "Si 3.840 1.916 33.601", "Si 5.765 5.765 34.951", "Si 5.764 7.690 36.452", "Sc 3.840 5.765 37.020", "Sc 5.765 7.691 39.175", "Si 3.840 5.766 39.767", "Sc 3.840 3.842 41.946", "Si 5.765 5.767 41.341", "Si 7.690 5.765 33.601", "Si 1.915 1.916 34.951", "Si 1.915 3.841 36.452", "Sc 7.690 1.915 37.020", "Sc 1.915 3.842 39.175", "Si 7.690 1.917 39.767", "Sc 7.690 7.692 41.947", "Si 1.915 1.917 41.341", "Si 7.690 1.916 33.601", "Si 1.915 5.765 34.951", "Si 1.916 7.690 36.452", "Sc 7.690 5.766 37.020", "Sc 1.916 7.691 39.175", "Si 7.690 5.767 39.767", "Sc 7.690 3.842 41.946", "Si 1.915 5.767 41.341", "Sc 1.915 5.769 44.113", "Si 7.690 3.844 44.716", "Sc 7.689 1.919 46.881", "Sc 1.914 3.844 49.073", "Si 7.689 1.919 49.648", "Si 1.915 3.844 46.290", "Sc 7.689 7.694 51.813", "Si 1.914 1.920 51.221", "Sc 1.915 1.919 44.113", "Si 7.690 7.693 44.716", "Sc 7.689 5.769 46.881", "Sc 1.915 7.694 49.073", "Si 7.689 5.769 49.648", "Si 1.915 7.694 46.290", "Sc 7.689 3.845 51.813", "Si 1.914 5.769 51.221", "Sc 5.765 5.769 44.113", "Si 3.840 3.844 44.716", "Sc 3.840 1.919 46.881", "Sc 5.764 3.844 49.073", "Si 3.839 1.920 49.648", "Si 5.765 3.844 46.290", "Sc 3.839 7.694 51.813", "Si 5.764 1.920 51.221", "Sc 5.765 1.919 44.113", "Si 3.840 7.693 44.716", "Sc 3.840 5.769 46.881", "Sc 5.764 7.694 49.073", "Si 3.839 5.769 49.648", "Si 5.765 7.693 46.290", "Sc 3.839 3.845 51.813", "Si 5.764 5.769 51.221"], "doped": ["Si 1.607 5.764 7.741", "Si 1.955 7.689 9.026", "Si 3.876 3.839 10.385", "Si 3.839 5.764 11.745", "Si 5.764 1.915 13.106", "Si 5.767 3.840 14.467", "Si 7.692 7.690 15.829", "Si 7.692 1.916 17.190", "Si 1.607 1.914 7.741", "Si 1.955 3.839 9.026", "Si 3.876 7.689 10.385", "Si 3.839 1.915 11.746", "Si 5.764 5.765 13.106", "Si 5.767 7.689 14.468", "Si 7.691 3.840 15.829", "Si 7.692 5.765 17.191", "Si 5.457 5.764 7.741", "Si 5.805 7.689 9.026", "Si 0.026 3.839 10.386", "Si 7.689 5.764 11.746", "Si 1.914 1.915 13.107", "Si 1.917 3.840 14.468", "Si 3.842 7.690 15.829", "Si 3.842 1.916 17.191", "Si 5.457 1.914 7.741", "Si 5.805 3.839 9.026", "Si 0.026 7.689 10.386", "Si 7.689 1.915 11.746", "Si 1.914 5.765 13.106", "Si 1.917 7.689 14.468", "Si 3.842 3.840 15.829", "Si 3.842 5.765 17.191", "H 0.133 5.764 7.540", "H 2.172 5.764 6.368", "H 2.174 1.914 6.368", "H 0.134 1.914 7.538", "H 3.983 5.764 7.538", "H 6.024 5.764 6.368", "H 3.983 1.914 7.540", "H 6.022 1.914 6.367", "Si 1.917 5.765 18.552", "Si 1.917 7.690 19.912", "Si 3.842 3.841 21.277", "Si 3.841 5.768 22.637", "Si 5.767 1.914 23.997", "Si 5.766 3.842 25.350", "Si 7.691 7.692 26.727", "Si 7.686 1.924 28.082", "Si 1.916 5.751 29.437", "Si 1.916 7.692 30.759", "Si 3.849 3.843 32.193", "Si 1.917 1.916 18.552", "Si 1.917 3.841 19.915", "Si 3.841 7.691 21.274", "Si 3.841 1.915 22.637", "Si 5.766 5.770 23.996", "Si 5.766 7.692 25.364", "Si 7.685 3.843 26.715", "Si 7.687 5.761 28.083", "Si 1.915 1.934 29.436", "Si 1.916 3.842 30.830", "Si 3.811 7.693 32.140", "Si 5.767 5.765 18.553", "Si 5.767 7.690 19.914", "Si 7.692 3.841 21.277", "Si 7.692 5.768 22.637", "Si 1.917 1.916 24.000", "Si 1.917 3.842 25.361", "Si 3.841 7.692 26.728", "Si 3.845 1.924 28.083", "Si 5.766 5.766 29.452", "Si 5.766 7.692 30.814", "Si 7.682 3.843 32.193", "Si 5.767 1.916 18.553", "Si 5.767 3.841 19.915", "Si 7.693 7.691 21.274", "Si 7.692 1.915 22.637", "Si 1.917 5.768 24.000", "Si 1.917 7.692 25.364", "Si 3.847 3.842 26.716", "Si 3.845 5.761 28.083", "Si 5.766 1.919 29.452", "Si 5.766 3.842 30.818", "Si 7.720 7.692 32.141", "Si 3.824 5.792 33.518", "Si 5.764 1.725 34.827", "Sn 5.766 3.842 36.344", "Sc 3.794 1.859 37.015", "Sc 5.766 3.843 39.231", "Si 3.841 1.916 39.764", "Sc 3.834 7.693 41.948", "Si 5.765 1.911 41.354", "Si 3.824 1.894 33.519", "Si 5.764 5.959 34.827", "Si 5.765 7.692 36.460", "Sc 3.794 5.825 37.015", "Sc 5.766 7.692 39.184", "Si 3.841 5.770 39.765", "Sc 3.839 3.843 41.946", "Si 5.765 5.775 41.354", "Si 7.704 5.792 33.519", "Si 1.915 1.931 34.897", "Si 1.916 3.843 36.425", "Sc 7.738 1.859 37.015", "Sc 1.916 3.843 39.154", "Si 7.690 1.916 39.764", "Sc 7.697 7.693 41.948", "Si 1.916 1.919 41.327", "Si 7.704 1.894 33.518", "Si 1.915 5.753 34.897", "Si 1.916 7.692 36.406", "Sc 7.737 5.826 37.016", "Sc 1.916 7.692 39.156", "Si 7.690 5.770 39.765", "Sc 7.692 3.843 41.946", "Si 1.916 5.767 41.327", "Sc 1.915 5.769 44.111", "Si 7.689 3.844 44.717", "Sc 7.690 1.919 46.882", "Sc 1.915 3.844 49.073", "Si 7.689 1.920 49.649", "Si 1.915 3.844 46.291", "Sc 7.689 7.694 51.814", "Si 1.914 1.920 51.221", "Sc 1.915 1.919 44.111", "Si 7.690 7.694 44.717", "Sc 7.690 5.769 46.882", "Sc 1.915 7.694 49.074", "Si 7.689 5.769 49.649", "Si 1.915 7.694 46.292", "Sc 7.689 3.845 51.814", "Si 1.914 5.769 51.221", "Sc 5.765 5.770 44.118", "Si 3.841 3.844 44.717", "Sc 3.840 1.919 46.882", "Sc 5.764 3.844 49.074", "Si 3.839 1.920 49.649", "Si 5.765 3.844 46.292", "Sc 3.839 7.694 51.814", "Si 5.764 1.920 51.221", "Sc 5.765 1.918 44.118", "Si 3.840 7.694 44.717", "Sc 3.840 5.769 46.882", "Sc 5.764 7.694 49.075", "Si 3.839 5.769 49.649", "Si 5.765 7.694 46.292", "Sc 3.839 3.845 51.814", "Si 5.764 5.769 51.221"]}, "notes_on_the_results": {"warnings": ["In r²SCAN the Fermi level of the clean and doped cells lies at or past a band edge of Si. Carriers then limit the shift, which depends on the method's gap and the slab's thickness.", "In HSE06 the Fermi level of the clean and doped cells lies at or past a band edge of Si. Carriers then limit the shift, which depends on the method's gap and the slab's thickness."]}, "run_times": ["r²SCAN relaxation in our DFT code, 13 runs (148 atoms): 152 to 364 s each on 16 vCPUs (AMD EPYC).", "search of the dopant's sites with the learned potential PET-MAD (148 atoms): 417 s on 16 vCPUs (AMD EPYC).", "r²SCAN single point in our DFT code, 23 runs (2 to 148 atoms): 3 to 663 s each on 16 vCPUs (AMD EPYC).", "HSE06 single point in our DFT code, 10 runs (148 atoms): 234 to 417 s each on 32 vCPUs (AMD EPYC).", "run in our DFT code that needed a larger machine, 4 runs (592 atoms): 538 to 738 s each on 60 vCPUs (AMD EPYC, Intel Xeon).", "r²SCAN relaxation in our DFT code, 4 runs (592 atoms): 531 to 938 s each on 60 vCPUs (AMD EPYC, Intel Xeon).", "run in our DFT code that needed a larger machine, 4 runs (592 atoms): 289 to 734 s each on 32 vCPUs (AMD EPYC).", "r²SCAN single point in our DFT code, 4 runs (592 atoms): 481 to 650 s each on 60 vCPUs (AMD EPYC, Intel Xeon).", "r²SCAN band edges of a bulk crystal in our DFT code, 2 runs (2 atoms): 5 s each on 16 vCPUs (AMD EPYC).", "HSE06 band edges of a bulk crystal in our DFT code (2 atoms): 7 s on 16 vCPUs (AMD EPYC)."]}